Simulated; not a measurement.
{"formula": "Sr4O3F2", "space_group": "C2/m", "property": "refractive index and optical absorption", "method": {"name": "r²SCAN by independent particles, moved to HSE06's gap, without excitons, local fields, phonons or spin–orbit coupling", "program": "dft", "known_error": "In our tests on 54 crystals with direct gaps over 1.2 eV, it missed the refractive index measured below the gap by 3% on average, while Abbe numbers were about a quarter too high, and absorption near the edge was often only half the measured."}, "notes": ["The remaining notes are on the crystal's structure and ground state.", "The gap in r²SCAN is typically 20 to 30% too narrow, by our tests."], "values": {"refractive_index_at_long_wavelengths": 1.66, "electronic_permittivity": 2.76, "refractive_index_at_589_nm": 1.69, "refractive_index_at_589_nm_by_polarisation": {"at 50° from a": 1.68, "at 16° from c": 1.69, "along b": 1.69}, "birefringence_at_long_wavelengths": 0.012, "birefringence_at_589_nm": 0.011, "abbe_number": 40, "onset_of_direct_absorption_at_1_per_μm_eV": 4.88, "onset_above_band_gap_eV": 0.08, "onset_of_direct_absorption_at_10_per_μm_eV": 5.69, "direct_absorption_at_589_nm_per_μm": 0, "efficiency_of_an_ideal_solar_cell_0.5_μm_thick_by_direct_absorption_percent": 0.0}, "structure": {"cell": {"a": 12.256, "b": 3.626, "c": 9.265, "beta": 124.14}, "sites": [["Sr", "4i", 0.2321, 0, 0.2953], ["Sr", "4i", 0.4093, 0, 0.1099], ["O", "2a", 0, 0, 0], ["O", "4i", 0.2007, 0, 0.8166], ["F", "4i", 0.3634, 0, 0.62]], "relaxed_in": "r²SCAN", "starting_structure": "a calculated one from the Alexandria database"}, "ground_state": {"method": "r²SCAN", "program": "dft", "energy_above_hull_meV_per_atom": 81, "magnetic_order": "none"}, "notes_on_the_results": {"notes": ["Every transition is moved up by 0.97 eV, which makes the least direct gap 4.80 eV, as in HSE06. That is also its band gap.", "The transition across r²SCAN's least direct gap, at Γ, is weak: its Kane energy 2|p|²/m is 0.69 eV, as a mean over polarisations. The first transition at that point whose mean Kane energy is 1 eV or more lies 0.31 eV higher.", "Some polarisation reaches 1 per μm at 4.82 eV, and at 5.11 eV all of them do, a spread of 0.29 eV. The first polarisation lies along b and the last at 20° from c, 90° apart.", "Up to 12 eV, the mean ε₂, smoothed by 0.1 eV, has peaks of 1.6 at 6.5 eV, 2.3 at 8.9 eV and 3.5 at 11.1 eV.", "The onsets share the error of HSE06's gap. In our tests on crystals other than halides to which it gave 4 to 6 eV, HSE06 missed 14 measured band gaps by 0.4 eV on average, nearly always too narrow, and 28 edges of absorption by as much, either way."]}, "run_times": {"this_property": ["HSE06 single point with band energies (9 atoms, 30 k-points, bands at 4 k-points): 11 s on 16 vCPUs (AMD EPYC).", "r²SCAN single point with independent-particle optics, 2 runs (9 atoms, 108 k-points): 15 s (1 k-point for the optics, 39 empty bands) and 4.8 min (54 empty bands, k·p interpolation between the k-points) on 4 vCPUs (AMD EPYC).", "Together these used 23 vCPU-minutes."]}}